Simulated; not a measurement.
{"formula": "VCo2Ni", "space_group": "R-3m", "property": "electric field gradients and quadrupole couplings", "method": {"name": "r²SCAN", "program": "our DFT code", "known_error": "In our tests on 74 crystals, none a known magnet or with a U, 83 quadrupole couplings lay typically 10% from the measured ones, but small ones can be far off, and in four salts with nearly degenerate d orbitals Fe's Mössbauer splittings were mostly 1.6 to 3 times too large."}, "notes": ["The gradients are for atoms at rest. Vzz is the tensor's principal value of largest size. A coupling is the size of eQVzz/h, for the isotope's tabulated quadrupole moment Q (Stone, IAEA, INDC(NDS)-0833, 2021). A site's number counts its element's sites in the structure's order.", "The gradient at Ni is less sure than the known error says. In our repeats of gradients over 0.3 × 10²¹ V/m² that passed our other checks, our DFT code's and VASP's sizes differed by over a quarter at 17 of 48 sites of Ni and 12 of 44 of Ir, against 4% of all others.", "The gradients are those of the magnetic state, whose order, uneven filling of the orbitals or slight distortion can give a site a gradient or an asymmetry that the structure's symmetry forbids. Where it makes a site's atoms differ, the largest is given. An NQR line leaves out the hyperfine field of that order, which would split it.", "The remaining notes are on the crystal's structure and ground state.", "r²SCAN puts the magnetic metals Cr, Fe and Co too low in energy beside many of their compounds, so one that has been made can seem unstable, most of all where that element is among its competing phases.", "r²SCAN can give a metal moments that are too large, or that the real one lacks, and can choose the wrong order."], "caution": "Some of these results are doubtful; see the notes after them.", "values": {"sites": {"V1": {"Vzz_1e21_V_per_m2": -2.01, "asymmetry": 0.0, "Vzz_axis": "along c", "isotope": "51V", "quadrupole_coupling_size_MHz": 2.52, "highest_NQR_line_MHz": 0.541}, "V2": {"Vzz_1e21_V_per_m2": -0.29, "asymmetry": 0.0, "Vzz_axis": "along c", "isotope": "51V", "quadrupole_coupling_size_MHz": 0.368, "highest_NQR_line_MHz": 0.079}, "Co": {"Vzz_1e21_V_per_m2": 1.61, "asymmetry": 0.96, "isotope": "59Co", "quadrupole_coupling_size_MHz": 16.3, "highest_NQR_line_MHz": 3.15}, "Ni": {"Vzz_1e21_V_per_m2": -1.88, "asymmetry": 0.12, "isotope": "61Ni", "quadrupole_coupling_size_MHz": 7.38, "highest_NQR_line_MHz": 3.7}}}, "structure": {"cell": {"a": 4.981, "c": 18.209}, "sites": [["V", "3a", 0, 0, 0], ["V", "6c", 0, 0, 0.2159], ["Co", "18h", 0.1628, 0.8372, 0.5559], ["Ni", "9e", 0.5, 0, 0]], "relaxed_in": "r²SCAN", "starting_structure": "a calculated one from the Materials Project"}, "ground_state": {"method": "r²SCAN", "program": "our DFT code", "energy_above_hull_meV_per_atom": 14, "magnetic_order": "ferrimagnetic"}, "notes_on_the_results": {"notes": ["By Löwdin's projections, V1's d orbitals hold 3.96 electrons, and dxy + dx²−y² − (dxz + dyz)/2 − dz² is −0.04, with z along the axis of Vzz; V2's d orbitals hold 3.96 electrons, and dxy + dx²−y² − (dxz + dyz)/2 − dz² is −0.02, with z along the axis of Vzz. These counts move charge from anions to cations, so they compare only between sites with like neighbours, and to about 0.03 electron. A positive imbalance makes Vzz more positive, but uneven p orbitals, which aren't counted, often outweigh it.", "At Co and Ni, a coarser mesh of k-points may change the gradient by up to a quarter, or by 0.04 × 10²¹ V/m² where it is small.", "Where the asymmetry is near 1, Vzz's sign and axis say little."]}, "run_times": {"this_property": ["Our DFT code, r²SCAN single point with electric field gradients, 2 runs (12 atoms, spin-polarised): 36 s (700 k-points) and 56 s (1,600 k-points) on 16 vCPUs (AMD EPYC).", "Our DFT code, r²SCAN single point (12 atoms, 700 k-points, spin-polarised): 43 s on 16 vCPUs (AMD EPYC).", "Together these used 36 vCPU-minutes."]}}